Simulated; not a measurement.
{"formula": "Co7Ni9", "space_group": "Pm-3m", "property": "electric field gradients and quadrupole couplings", "method": {"name": "r²SCAN", "program": "our DFT code", "known_error": "These runs use our DFT code's usual PAW data, as the ground state did."}, "notes": ["The gradients are for atoms at rest. Vzz is the tensor's principal value of largest size. A coupling is the size of eQVzz/h, for the isotope's tabulated quadrupole moment Q (Stone, IAEA, INDC(NDS)-0833, 2021). A site's number counts its element's sites in the structure's order.", "The gradients are those of the magnetic state, whose order, uneven filling of the orbitals or slight distortion can give a site a gradient or an asymmetry that the structure's symmetry forbids. Where it makes a site's atoms differ, the largest is given. An NQR line leaves out the hyperfine field of that order, which would split it.", "The remaining notes are on the crystal's structure and ground state.", "r²SCAN puts the magnetic metals Cr, Fe and Co too low in energy beside many of their compounds, so one that has been made can seem unstable, most of all where that element is among its competing phases.", "r²SCAN can give a metal moments that are too large, or that the real one lacks, and can choose the wrong order."], "caution": "Some of these results are doubtful; see the notes after them.", "values": {"sites": {"Co1": {"Vzz_1e21_V_per_m2": 0.0}, "Co2": {"Vzz_1e21_V_per_m2": 0.71, "asymmetry": 0.0, "Vzz_axis": "along ⟨100⟩", "isotope": "59Co", "quadrupole_coupling_size_MHz": 7.24, "highest_NQR_line_MHz": 1.55}, "Co3": {"Vzz_1e21_V_per_m2": 0.71, "asymmetry": 0.0, "Vzz_axis": "along ⟨100⟩", "isotope": "59Co", "quadrupole_coupling_size_MHz": 7.17, "highest_NQR_line_MHz": 1.54}, "Ni1": {"Vzz_1e21_V_per_m2": 0.0}, "Ni2": {"Vzz_1e21_V_per_m2": -0.8, "asymmetry": 0.0, "isotope": "61Ni", "quadrupole_coupling_size_MHz": 3.13, "highest_NQR_line_MHz": 1.57}}}, "structure": {"cell": {"a": 5.596}, "sites": [["Co", "1a", 0, 0, 0], ["Co", "3c", 0, 0.5, 0.5], ["Co", "3d", 0.5, 0, 0], ["Ni", "1b", 0.5, 0.5, 0.5], ["Ni", "8g", 0.2489, 0.2489, 0.2489]], "relaxed_in": "r²SCAN", "starting_structure": "a guess, made by putting other elements into another crystal's structure, and relaxing or resizing it with learned potentials"}, "ground_state": {"method": "r²SCAN", "program": "our DFT code", "energy_above_hull_meV_per_atom": 141, "magnetic_order": "ferromagnetic"}, "notes_on_the_results": {"notes": ["At Co2, a coarser mesh of k-points changes the gradient by 5%.", "At Co3, a coarser mesh of k-points changes the gradient by 7%.", "The gradient at Ni2 is less sure than the known error says. In our repeats of gradients over 0.3 × 10²¹ V/m² that passed our other checks, our DFT code's and VASP's sizes differed by over a quarter at 17 of 48 sites of Ni, against 4% of the sites of most other elements.", "At Ni2, a coarser mesh of k-points may change the gradient by up to a quarter, or by 0.04 × 10²¹ V/m² where it is small."]}, "run_times": {"this_property": ["Our DFT code, r²SCAN single point with electric field gradients (16 atoms, 1,024 k-points, spin-polarised): 6.5 min on 4 vCPUs (Intel Xeon).", "Our DFT code, r²SCAN single point with electric field gradients on a coarser k-mesh as a check (16 atoms, 500 k-points, spin-polarised): 3.6 min on 4 vCPUs (Intel Xeon).", "Together these used 40 vCPU-minutes."]}}